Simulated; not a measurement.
{"formula": "CaBiO3", "space_group": "C2/c", "property": "phonon spectrum", "method": {"name": "harmonic phonons by finite displacements in r²SCAN", "program": "Our DFT code for the forces and phonopy 4.13 for the interpolation, with our own scripts for the force constants and sums", "known_error": "In our tests of r²SCAN, 11 of 136 crystals with a measured structure had an imaginary mode, and in 7 crystals whose lowest mode was at 20i to 73i cm⁻¹, VASP's lay within 9 cm⁻¹ of it."}, "notes": ["The force constants are from frozen waves at 6 distinct wavevectors, on a superlattice that is at least 11 Å across.", "The LO–TO splitting is from Born charges and ε∞ found by perturbation theory in our DFT code with r²SCAN.", "The optical frequencies at Γ are without the shift of the longitudinal modes.", "The zone's boundary is listed only where a wave doubles the cell.", "The dispersion's lines are in the reciprocal axes of the conventional cell, and run from Γ up to the wave that doubles the primitive cell. A point with * is interpolated, which is least sure for the lowest branches, and can make a real mode imaginary. At ζ = 0 the longitudinal modes have their shift for that direction.", "A negative frequency is an imaginary one.", "Wavevectors q are in the reciprocal axes of the conventional cell.", "The vibrations are calculated without spin–orbit coupling, which can shift them with such heavy atoms.", "The remaining notes are on the crystal's structure and ground state.", "The gap in r²SCAN is typically 20 to 30% too narrow, by our tests."], "caution": "Some of these results are doubtful; see the notes after them.", "values": {"has_imaginary_modes": true, "most_imaginary_frequency_cm-1": -18, "most_imaginary_at": "q = (1/2, 1/2, 0)", "highest_frequency_cm-1": 598, "optical_frequencies_at_gamma_cm-1": [30, 60, 68, 81, 97, 107, 117, 123, 128, 131, 138, 144, 150, 168, 169, 186, 187, 200, 205, 210, 213, 214, 222, 226, 228, 229, 239, 250, 253, 254, 260, 269, 287, 303, 308, 314, 317, 318, 347, 355, 364, 375, 390, 396, 419, 419, 427, 433, 462, 466, 468, 487, 506, 516, 563, 566, 574], "highest_longitudinal_frequency_at_gamma_cm-1": 597, "frequencies_at_zone_boundary_cm-1": {"q = (1/2, 1/2, 0)": [-18, 6, 63, 72, 72, 86, 90, 94, 98, 104, 107, 109, 118, 120, 131, 149, 168, 173, 178, 181, 192, 196, 198, 202, 221, 221, 227, 228, 241, 244, 255, 257, 269, 283, 291, 294, 302, 302, 321, 328, 336, 347, 351, 353, 379, 386, 397, 416, 417, 430, 457, 458, 479, 491, 498, 502, 560, 570, 578, 596], "q = (1/2, 1/2, 1/2)": [28, 60, 61, 70, 75, 76, 80, 86, 87, 93, 102, 113, 114, 132, 148, 150, 157, 169, 179, 186, 196, 201, 203, 211, 211, 214, 218, 229, 233, 249, 251, 258, 282, 283, 287, 295, 306, 315, 322, 329, 333, 334, 352, 352, 382, 392, 396, 402, 412, 434, 446, 470, 478, 482, 495, 518, 556, 570, 580, 594], "q = (1, 0, 0)": [36, 40, 61, 80, 80, 87, 88, 92, 92, 93, 118, 123, 123, 137, 138, 142, 144, 153, 155, 180, 182, 184, 198, 198, 199, 207, 232, 236, 243, 247, 266, 266, 278, 283, 286, 288, 298, 312, 316, 330, 336, 342, 345, 360, 364, 372, 391, 397, 441, 446, 460, 476, 489, 491, 498, 516, 555, 563, 574, 584], "q = (0, 0, 1/2)": [37, 37, 48, 48, 69, 69, 100, 100, 109, 109, 118, 118, 138, 138, 152, 152, 167, 167, 194, 194, 197, 197, 208, 208, 219, 219, 228, 228, 241, 241, 250, 250, 268, 268, 276, 276, 291, 291, 335, 335, 349, 349, 358, 358, 399, 399, 401, 401, 423, 423, 446, 446, 477, 477, 510, 510, 564, 564, 575, 575], "q = (1, 0, 1/2)": [63, 63, 67, 67, 79, 79, 88, 88, 96, 96, 111, 111, 121, 121, 135, 135, 159, 159, 163, 163, 175, 175, 202, 202, 223, 223, 234, 234, 243, 243, 258, 258, 268, 268, 299, 299, 302, 302, 322, 322, 340, 340, 356, 356, 379, 379, 387, 387, 449, 449, 466, 466, 486, 486, 509, 509, 559, 559, 580, 580]}, "dispersion_cm-1": {"(ζ, 0, 0)": {"ζ = 0": [0, 0, 0, 30, 60, 68, 81, 97, 107, 121, 123, 128, 136, 144, 150, 152, 168, 169, 186, 187, 201, 205, 211, 213, 214, 222, 226, 228, 229, 239, 250, 255, 256, 260, 280, 303, 305, 308, 317, 318, 347, 355, 355, 364, 383, 390, 396, 419, 419, 427, 457, 462, 466, 487, 506, 516, 563, 566, 574, 577], "ζ = 1/2*": [29, 38, 43, 58, 71, 71, 87, 96, 103, 106, 123, 125, 131, 134, 138, 152, 155, 161, 177, 183, 189, 191, 197, 204, 209, 225, 230, 233, 244, 246, 255, 260, 264, 267, 277, 294, 299, 312, 320, 320, 347, 347, 361, 364, 368, 378, 390, 410, 422, 444, 457, 462, 488, 489, 507, 508, 549, 565, 574, 589], "ζ = 1": [36, 40, 61, 80, 80, 87, 88, 92, 92, 93, 118, 123, 123, 137, 138, 142, 144, 153, 155, 180, 182, 184, 198, 198, 199, 207, 232, 236, 243, 247, 266, 266, 278, 283, 286, 288, 298, 312, 316, 330, 336, 342, 345, 360, 364, 372, 391, 397, 441, 446, 460, 476, 489, 491, 498, 516, 555, 563, 574, 584]}, "(0, ζ, 0)": {"ζ = 0": [0, 0, 0, 30, 60, 68, 81, 100, 107, 117, 123, 131, 132, 138, 150, 150, 169, 178, 186, 187, 200, 205, 210, 213, 214, 222, 228, 229, 233, 250, 253, 254, 260, 266, 269, 287, 303, 314, 317, 318, 330, 347, 364, 375, 388, 390, 396, 419, 427, 428, 433, 462, 468, 487, 493, 517, 563, 566, 571, 597], "ζ = 1/2*": [25, 45, 49, 64, 71, 83, 87, 96, 97, 100, 103, 116, 120, 124, 135, 139, 158, 171, 186, 188, 196, 199, 203, 209, 213, 221, 224, 228, 242, 252, 256, 265, 267, 272, 288, 290, 303, 316, 322, 328, 335, 336, 355, 365, 370, 374, 396, 416, 421, 432, 440, 466, 473, 475, 497, 521, 548, 582, 586, 594], "ζ = 1": [36, 40, 61, 80, 80, 87, 88, 92, 92, 93, 118, 123, 123, 137, 138, 142, 144, 153, 155, 180, 182, 184, 198, 198, 199, 207, 232, 236, 243, 247, 266, 266, 278, 283, 286, 288, 298, 312, 316, 330, 336, 342, 345, 360, 364, 372, 391, 397, 441, 446, 460, 476, 489, 491, 498, 516, 555, 563, 574, 584]}, "(0, 0, ζ)": {"ζ = 0": [0, 0, 0, 57, 60, 68, 81, 97, 107, 119, 123, 128, 138, 144, 150, 163, 168, 169, 186, 189, 202, 205, 212, 213, 214, 222, 226, 228, 229, 239, 250, 254, 255, 260, 277, 301, 303, 308, 317, 318, 345, 347, 355, 364, 390, 396, 401, 419, 419, 427, 434, 462, 466, 487, 506, 511, 563, 566, 574, 575], "ζ = 1/4*": [20, 26, 40, 51, 59, 71, 89, 101, 106, 111, 124, 125, 136, 140, 155, 157, 168, 169, 188, 192, 199, 202, 209, 214, 215, 221, 226, 228, 234, 242, 251, 256, 257, 262, 276, 291, 295, 298, 327, 329, 346, 351, 356, 360, 393, 394, 404, 410, 423, 426, 433, 460, 468, 484, 508, 511, 563, 565, 574, 575], "ζ = 1/2": [37, 37, 48, 48, 69, 69, 100, 100, 109, 109, 118, 118, 138, 138, 152, 152, 167, 167, 194, 194, 197, 197, 208, 208, 219, 219, 228, 228, 241, 241, 250, 250, 268, 268, 276, 276, 291, 291, 335, 335, 349, 349, 358, 358, 399, 399, 401, 401, 423, 423, 446, 446, 477, 477, 510, 510, 564, 564, 575, 575]}}, "density_of_states": {"bin_width_cm-1": 40, "percent_of_modes": [2, 7, 11, 8, 9, 11, 9, 7, 8, 7, 4, 6, 5, 2, 5], "percent_imaginary": "<0.1"}, "mean_frequency_cm-1": null, "zero_point_energy_meV_per_atom": null, "vibrational_entropy_J_per_K_mol_atoms": null, "isochoric_heat_capacity_J_per_K_mol_atoms": null}, "structure": {"cell": {"a": 10.481, "b": 5.914, "c": 10.019, "beta": 110.29}, "sites": [["Ca", "8f", 0.1439, 0.1821, 0.6238], ["Bi", "4c", 0.25, 0.25, 0], ["Bi", "4e", 0, 0.2913, 0.25], ["O", "8f", 0.0695, 0.2267, 0.0521], ["O", "8f", 0.1572, 0.4344, 0.8097], ["O", "8f", 0.1883, 0.057, 0.3906]], "relaxed_in": "r²SCAN", "starting_structure": "a calculated one from the Alexandria database"}, "ground_state": {"method": "r²SCAN", "program": "our DFT code", "energy_above_hull_meV_per_atom": 39, "magnetic_order": "none"}, "notes_on_the_results": {"notes": ["There are imaginary modes at 1 of the 6 wavevectors that were calculated. The lowest calculated mode is 18i cm⁻¹ at q = (1/2, 1/2, 0). It has 41% of its kinetic energy on Bi, 39% on O and 20% on Ca. O moves furthest. So the crystal would probably distort at 0 K, unless zero-point motion prevents it. Heat can make such a structure stable, which harmonic phonons can't show.", "The sums over the modes don't count as values, since they need every mode to be real. With every imaginary mode taken as a real one of the same size, the sums over the zone give a mean frequency of 271 cm⁻¹, a zero-point energy of 50.3 meV per atom, and at 298 K an entropy of 25.4 and a heat capacity of 21.1 J/(K·mol of atoms). The lowest gap in the spectrum runs from 521 to 548 cm⁻¹.", "The remaining notes are on the crystal's structure and ground state.", "Another structure of this formula, one from OQMD in space group R3, lies 39 meV per atom below the crystal."]}, "run_times": {"this_property": ["Our DFT code, r²SCAN single point, 147 runs: from 16 s (20 atoms, 120 k-points) to 92 s (40 atoms, 60 k-points) on 16 vCPUs (Intel Xeon), summing to 2.1 h.", "Our DFT code, r²SCAN DFPT permittivity and Born charges with their ground state (20 atoms, 81 k-points, further k-points of its own for the field's response): 68 s on 16 vCPUs (Intel Xeon).", "phonopy, phonon spectrum and thermal properties from given force constants (20 atoms): 8 s on 4 vCPUs (AMD EPYC).", "phonopy, phonon density of states from given force constants (20 atoms): 4 s on 4 vCPUs (AMD EPYC).", "phonopy, phonon dispersion from given force constants (20 atoms): 1 s on 4 vCPUs (AMD EPYC).", "Together these used 34 vCPU-hours."]}}